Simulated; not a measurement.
{"formula": "TaNb3V8", "space_group": "P3m1", "property": "plasma frequency and Fermi velocity", "method": {"name": "r²SCAN", "program": "The DFT code and BoltzTraP2 26.3.1", "known_error": "In our tests on 28 metals, its plasma frequencies missed the measured ones by 13% in the median and were mostly too high, most of all in the magnets Fe and FeSn, at 1.7 and 2.6 times the measured."}, "notes": ["BoltzTraP2 interpolated the bands from 991 irreducible k-points. The sums over the Fermi surface are at 300 K, without spin–orbit coupling. The plasma frequency is Drude's, unscreened. All electrons are taken to have one mean free path λ, which isn't calculated. Correlations that make electrons heavier are left out."], "structure": {"cell": {"a": 5.082, "c": 8.065}, "sites": [["Ta", "1a", 0, 0, 0], ["Nb", "1a", 0, 0, 0.3755], ["Nb", "1b", "1/3", "2/3", 0.4993], ["Nb", "1b", "1/3", "2/3", 0.8772], ["V", "1c", "2/3", "1/3", 0.4376], ["V", "1c", "2/3", "1/3", 0.9378], ["V", "3d", 0.4974, 0.5026, 0.1871], ["V", "3d", 0.8361, 0.1639, 0.6885]], "relaxed_in": "r²SCAN", "starting_structure": "a calculated one from the Open Quantum Materials Database"}, "values": {"plasma_frequency_eV": 2.44, "rms_fermi_velocity_1e5_m_per_s": 1.97, "resistivity_times_mean_free_path_1e-16_ohm_m2": 18.7, "lowest_plasma_frequency_eV": 2.27, "highest_plasma_frequency_eV": 2.52, "resistivity_times_mean_free_path_along_best_axis_1e-16_ohm_m2": 17.6, "resistivity_times_mean_free_path_along_worst_axis_1e-16_ohm_m2": 21.4}, "ground_state": {"method": "r²SCAN", "program": "dft", "energy_above_hull_meV_per_atom": 0, "magnetic_order": "none"}, "notes_on_the_results": {"notes": ["The plasma frequency is 2.52 eV in the ab plane and 2.27 along c, with a root mean square of 2.44. On their own k-mesh, these sums have 0.88 states per eV and atom at the Fermi level.", "The resistivity times λ is 17.6 × 10⁻¹⁶ Ω m² in the ab plane and 21.4 along c, with a harmonic mean of 18.7."]}, "run_times": {"this_property": ["r²SCAN single point with band energies (12 atoms, 288 k-points, bands at 54 k-points): 27 s on 4 vCPUs (AMD EPYC).", "r²SCAN single point with band energies, 6 runs (12 atoms, 288 k-points): from 18 s (bands at 147 k-points) to 42 s (bands at 991 k-points) on 16 vCPUs (AMD EPYC), summing to 3.2 min.", "BoltzTraP2, band interpolation and Boltzmann transport, 4 runs (12 atoms, 9 bands): from 3 s (147 irreducible k-points) to 8 s (991 irreducible k-points) on 4 vCPUs (AMD EPYC), summing to 19 s.", "Together these used 54 vCPU-minutes."]}}